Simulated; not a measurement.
{"property": "adsorption energy", "adsorbate": "Ru(EtCp)(dmpd)", "adsorbate_name": "(2,4-dimethylpentadienyl)(ethylcyclopentadienyl)ruthenium", "adsorbate_formula": "C14H20Ru", "surface": "bare TiN(100)", "series": ["Adsorption of compounds of Ru on bare TiN(100), changing the ligands", "Adsorption of Ru(EtCp)(dmpd) on the metals, nitrides and oxides that meet in selective deposition, changing the surface"], "definition": "The energy of the slab with one adsorbate, less those of the relaxed clean slab and the free adsorbate, so that a negative one means binding. It has no zero-point, thermal or spin–orbit term.", "method": "Plane-wave PAW DFT, with a dipole correction and Gaussian smearing of 0.2 eV, extrapolated to none. r²SCAN+rVV10 relaxed the slabs at a cutoff of 570 eV with a shifted 2×2 mesh, and their energies are single points with a Γ-centred 3×3 mesh. rev-vdW-DF2 and vdW-DF2 each relaxed the lowest structure and its references again, with no search of its own (so a looser form may be lower in it) and with the slab scaled to its own lattice, at 510 eV (570 for vdW-DF2). The free adsorbate is in a box, at Γ with 0.01 eV of smearing, relaxed from a conformer that the learned potential OrbMol chose. The DFT code's cutoffs are the middle of a smooth edge, and its single points have its search for lower electronic states. The slab's runs have no spin, and that with the adsorbate was tested for a magnetic state.", "slab": "The slab was cut from the bulk crystal, with 4 atomic layers. The lowest 2 are held at the bulk's places. Its cell has 52 Ti and 52 N, and one adsorbate on one side, which is 0.86 per nm².", "search": "The learned potential PET-MAD with D3 and another learned potential proposed poses from 240 starts and 48 further moves. DFT took a few steps in 14 trials, and went on to relax 4. The search was for the whole molecule, and didn't look for its reactions, whose products may lie much lower. A further search with PET-MAD, from 80 more starts, let the molecule's ligands slip on its metal, and DFT's trials include its best whole poses. Starts were put in contact, so a barrier may lie between the gas and a structure here.", "known_errors": "Against 5 measured energies of small molecules on RuO₂, IrO₂ and TiN, r²SCAN+rVV10 failed our check. It missed them by 0.47 eV on average (41% of their mean), mostly binding too strongly. The other methods' errors in the energies were 31% in rev-vdW-DF2, 17% in vdW-DF2 and 36% in RPBE. None of those adsorbates had Ru. Against the RPA on its own structures, on Cu, Ru, Mo and TiN, r²SCAN+rVV10 bound molecules more strongly by 0.42 eV on average (44%, in 38 cases), and atoms and radicals by 0.45 eV (12%, in 17). rev-vdW-DF2 did so by 21% and 13%. In 70 random cases, two searches that were at least as thorough as this one differed by over 0.05 eV in five (by up to 1.2 eV, or about 50%), and in a sixth only one of them found a minimum with the molecule whole. So a lower structure is missed in a few per cent or more. In 25 cases, 1.3 to 2 times the area moved the energy by 0.02 eV on average (1%), and 0.19 at most. On ten metallic faces two more held layers moved CO's and O's energies by 0.06 eV on average (2%), and by 0.13 at most. ", "adsorption_energy_eV": {"r²SCAN+rVV10": -1.08, "rev-vdW-DF2": -0.86, "vdW-DF2": -0.74}, "agreement": "The 3 functionals agree on the sign. They span 0.34 eV, or 31% of r²SCAN+rVV10's value.", "log10_of_the_desorption_rate_per_s": {"about": "Only an estimate, which takes the binding energy for the barrier. Its prefactor of 1e16 per second is assumed, and could be off by two or three powers of ten. Each 0.1 eV of error in the energy is about another, and r²SCAN+rVV10 mostly binds too strongly, so the true rate is probably higher, and may lie outside the range. A reaction may come first.", "150 °C": {"r²SCAN+rVV10": 3, "range_over_the_functionals": [3, 7]}, "300 °C": {"r²SCAN+rVV10": 7, "range_over_the_functionals": [7, 9]}}, "in_r²SCAN+rVV10": {"geometry": {"about": "A bond here is a distance within 0.4 Å of the sum of two covalent radii, or 0.3 Å with H, and a partial one within about 0.7 Å.", "binding": "Its C is near enough to the surface's Ti for a long or partial bond.", "bonds_to_the_surface": {"adsorbate C (which had bonds to 2 C, 1 H and 1 Ru) to surface Ti (which had 5 N among its neighbours)": {"ang": [3.0], "bond_index_ICOBI": [0.04]}}, "height_of_its_lowest_C_over_the_outermost_N_and_Ti_ang": 2.95, "its_most_changed_bonds_free_and_adsorbed_ang": {"Ru–C": [[2.165, 2.182], [2.155, 2.169], [2.185, 2.197], [2.242, 2.236]]}, "largest_move_in_the_slab_but_for_H_ang": {"N": 0.03}, "shortest_distance_to_its_periodic_images_ang": 4.38}, "parts_of_the_energy_eV": {"straining_the_slab": 0.03, "straining_the_adsorbate": 0.02, "between_its_periodic_images_without_the_slab": -0.02, "joining_the_two_in_those_shapes": -1.11}, "rVV10's_term_within_the_whole_eV": -0.72, "bader_charges_e": {"net_on_the_adsorbate's_atoms": -0.09, "at_its_closest_bonds_before_and_after": {"adsorbate C (which had bonds to 2 C, 1 H and 1 Ru)": [-0.11, -0.18], "surface Ti (which had 5 N among its neighbours)": [1.84, 1.85]}}, "dipole_of_the_free_adsorbate_debye": 1.55, "work_function_clean_and_covered_eV": [2.78, 2.2], "d_band_centre_of_the_clean_site_from_the_fermi_level_eV": {"Ti": 0.83}, "other_relaxed_structures": [{"binding": "Its H is near enough to the surface's Ti for a long or partial bond.", "closest_bonds": ["adsorbate H (which had bonds to 1 C) to surface Ti (which had 5 N among its neighbours), 2.34 Å"], "energy_from_the_same_zero_eV": -1.08}], "structure": {"about": "In Å, from the slab's nearest atom, with z along the outward normal.", "cell_ang": [[10.77, 0.0, 0.0], [0.0, 10.77, 0.0], [0.0, 0.0, 30.0]], "adsorbate": ["Ru -0.13 0.79 4.59", "C -1.27 0.30 6.38", "C -0.77 1.63 6.56", "C -1.61 2.85 6.80", "C -1.00 4.14 6.28", "C 0.65 1.55 6.55", "C 1.02 0.19 6.37", "C -0.16 -0.60 6.26", "H -2.32 0.02 6.35", "H -2.59 2.69 6.35", "H -1.78 2.94 7.88", "H -0.81 4.07 5.21", "H -0.05 4.36 6.77", "H -1.67 4.99 6.46", "H 1.34 2.37 6.65", "H 2.04 -0.19 6.30", "H -0.21 -1.67 6.15", "C -1.41 -0.10 3.08", "C -1.53 1.33 3.05", "C -2.85 1.99 3.32", "C -0.38 2.18 2.91", "C 1.00 1.78 3.05", "C 2.00 2.86 3.33", "C 1.38 0.40 3.07", "H -2.29 -0.63 3.41", "H -0.82 -0.64 2.34", "H -3.46 1.37 3.98", "H -3.40 2.12 2.38", "H -2.73 2.97 3.78", "H -0.57 3.24 2.99", "H 2.83 2.47 3.92", "H 1.56 3.70 3.86", "H 2.42 3.24 2.39", "H 1.01 -0.31 2.34", "H 2.40 0.21 3.39"], "nearest_atoms_of_the_slab": ["N 0.00 0.00 0.00", "N -2.49 1.66 0.01", "N 1.66 2.49 0.01", "Ti -2.07 -0.41 -0.10", "Ti 2.07 0.42 -0.10", "Ti 3.73 2.90 -0.12", "Ti -4.56 1.24 -0.12", "Ti -0.41 2.07 -0.09", "Ti -2.90 3.73 -0.12", "N 2.49 -1.66 0.04", "N 3.31 4.97 0.04", "N -4.97 3.32 0.04", "Ti 1.24 4.56 -0.12", "N -1.66 -2.49 0.04", "Ti 0.42 -2.08 -0.13", "N -0.83 4.15 0.04", "N 4.14 0.83 0.04", "N -4.14 -0.83 0.04"]}}, "as_the_other_functionals_relaxed_it": {"rev-vdW-DF2": {"lattice_longer_by_percent": 0.1, "distance_from_its_C_to_Ti_ang": 3.05}, "vdW-DF2": {"lattice_longer_by_percent": 2.5, "binding": "No atom of it is within bonding distance of the surface, and it has no ordinary hydrogen bond.", "distance_from_its_C_to_Ti_ang": 3.35}}, "orbital_levels_from_the_vacuum_eV": {"about": "An empty level within 1.2 eV of the vacuum is left out.", "r²SCAN+rVV10": {"free_adsorbate": {"highest_filled": -4.58}}}, "runs_below": "They are those on the slab with its adsorbate, and any that ran out of memory. The references' had like inputs, and are left out with their warnings. The first steps were stopped after six on purpose, which the DFT code can call a failure.", "run_times": ["run in the DFT code that needed more memory: 68 s on 8 vCPUs (AMD EPYC).", "relaxations with a learned potential, and not DFT (139 atoms): 50 s on one shared H100.", "search for poses with the learned potential PET-MAD-S 1.6.0 and D3, 2 runs (139 atoms): 1,415 to 1,550 s each on 16 vCPUs (AMD EPYC, Intel Xeon).", "r²SCAN+rVV10 first steps from several poses in the DFT code, 4 runs (139 atoms): 738 to 1,473 s each on 8 vCPUs (AMD EPYC).", "r²SCAN+rVV10 relaxation, 4 runs (139 atoms): 451 to 1,124 s each on 8 vCPUs (AMD EPYC).", "r²SCAN+rVV10 single point (139 atoms): 667 s on 32 vCPUs (AMD EPYC).", "r²SCAN+rVV10 single point (139 atoms): 308 s on 16 vCPUs (AMD EPYC).", "rev-vdW-DF2 relaxation (139 atoms): 629 s on 8 vCPUs (AMD EPYC).", "rev-vdW-DF2 single point (139 atoms): 105 s on 16 vCPUs (AMD EPYC).", "vdW-DF2 relaxation (139 atoms): 911 s on 8 vCPUs (AMD EPYC).", "vdW-DF2 single point (139 atoms): 143 s on 16 vCPUs (AMD EPYC)."]}